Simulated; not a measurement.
{"formula": "Sr2AgAu", "space_group": "Amm2", "property": "electric field gradients and quadrupole couplings", "method": {"name": "r²SCAN", "program": "dft", "known_error": "These runs use's own PAW data, which differ from the ground state's."}, "notes": ["The gradients are for atoms at rest. Vzz is the tensor's principal value of largest size. A coupling is the size of eQVzz/h, for the isotope's tabulated quadrupole moment Q (Stone, IAEA, INDC(NDS)-0833, 2021). A site's number counts its element's sites in the structure's order.", "Spin–orbit coupling is left out, which can move the gradients at and beside Au. In our tests it moved some heavy elements' by next to nothing, and Bi's in Bi₂Se₃ by over half."], "caution": "Some of these results are doubtful; see the notes after them.", "values": {"sites": {"Sr1": {"Vzz_1e21_V_per_m2": 2.01, "asymmetry": 0.32, "isotope": "87Sr", "quadrupole_coupling_size_MHz": 14.8, "highest_NQR_line_MHz": 2.45}, "Sr2": {"Vzz_1e21_V_per_m2": -1.1, "asymmetry": 0.09, "isotope": "87Sr", "quadrupole_coupling_size_MHz": 8.11, "highest_NQR_line_MHz": 1.35}, "Ag": {"Vzz_1e21_V_per_m2": 5.57, "asymmetry": 0.82}, "Au": {"Vzz_1e21_V_per_m2": 12.6, "asymmetry": 0.56, "Vzz_axis": "along b", "isotope": "197Au", "quadrupole_coupling_size_MHz": 166, "highest_NQR_line_MHz": 87.4}}}, "structure": {"cell": {"a": 4.743, "b": 4.379, "c": 11.718}, "sites": [["Sr", "2a", 0, 0, 0], ["Sr", "2b", 0.5, 0, 0.2785], ["Ag", "2a", 0, 0, 0.7095], ["Au", "2b", 0.5, 0, 0.5655]], "relaxed_in": "r²SCAN", "starting_structure": "a calculated one from the Open Quantum Materials Database"}, "ground_state": {"method": "r²SCAN", "program": "dft", "energy_above_hull_meV_per_atom": 0, "magnetic_order": "none"}, "notes_on_the_results": {"notes": ["By Löwdin's projections in the DFT code, Au's d orbitals hold 9.72 electrons, and dxy + dx²−y² − (dxz + dyz)/2 − dz² is 0.00, with z along the axis of Vzz. These counts move charge from anions to cations, so they compare only between sites with like neighbours, and to about 0.03 electron. A positive imbalance makes Vzz more positive, but uneven p orbitals, which aren't counted, often outweigh it.", "The gradient at Au is less sure than the known error says. Those of linear gold(I) were 11 to 38% too small, and those of square-planar gold(III) up to 1.9 mm/s off, most of all where the measured one is near zero.", "At Sr1, Sr2 and Ag, a coarser mesh of k-points may change the gradient by up to a quarter, or by 0.04 × 10²¹ V/m² where it is small.", "Where the asymmetry is near 1, Vzz's sign and axis say little."]}, "run_times": {"this_property": ["r²SCAN single point with electric field gradients (4 atoms, 8,400 k-points): 6.4 min on 4 vCPUs (Intel Xeon).", "r²SCAN single point with electric field gradients on a coarser k-mesh as a check (4 atoms, 3,234 k-points): 2.0 min on 4 vCPUs (Intel Xeon).", "r²SCAN single point (4 atoms, 1,728 k-points): 53 s on 4 vCPUs (AMD EPYC).", "Together these used 37 vCPU-minutes."]}}